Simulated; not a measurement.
{"formula": "HfVSe4", "space_group": "C2/m", "property": "one free layer's structure and bands, and the energy to peel it off the crystal", "method": {"name": "r²SCAN+rVV10", "program": "dft", "known_error": "Layers with moments or a Hubbard U are all but untested against measurement, and in our tests of r²SCAN+rVV10 on others its exfoliation energies lay within the wide scatter of measurements for three crystals and 35% under the one measurement for a fourth, and of gapless layers only graphene has been compared, whose work function it put 0.3 eV too low."}, "notes": ["The layer's values leave out spin–orbit coupling.", "The free layer keeps the order of spins that it has within the crystal, and no other was tried.", "r²SCAN can give a metal moments that the real one lacks, so the layer's may be false, and so may the bands that it has with them.", "The shortest contact between the crystal's layers is Se–Se.", "The layer was relaxed with about 14 Å of vacuum between its images, keeping its symmetry, and wasn't tested for distortions or unstable vibrations. Its cell is converged to about 0.3% by its stress, with any steps made between relaxations in fixed cells.", "The space group and the ground state are the bulk crystal's, as are the sizes of the errors in the later notes, though their warnings about the method hold for the layer too.", "The remaining notes are on the crystal's structure and ground state.", "Without a U, r²SCAN+rVV10 can turn an insulating sulfide or selenide with moments into a metal, as r²SCAN did GaV₄S₈ in our tests, though most such metals had no gap in HSE06 either.", "r²SCAN+rVV10 can give a metal moments that are too large, or that the real one lacks, and can choose the wrong order."], "caution": "Some of these results are doubtful; see the notes after them.", "values": {"exfoliation_energy_meV_per_Å2": 20.8, "exfoliation_energy_meV_per_atom": 78, "exfoliation_energy_from_a_better_stacking_meV_per_Å2": 21.4, "layer_band_gap_eV": 0.0, "layer_states_at_fermi_level_per_eV_per_atom": 0.22, "layer_work_function_eV": 5.79, "layer_magnetic_order": "ferromagnetic", "layer_net_moment_μB_per_formula_unit": 1.17, "layer_thickness_between_outermost_nuclei_Å": 3.18, "layer_strain_when_freed_percent": {"least": -0.3, "greatest": -0.1}, "layer_spacing_in_the_crystal_Å": 6.14, "shortest_contact_between_layers_Å": 3.61}, "structure": {"free_layer": {"layer_group_in_its_standard_setting": "p2/m11", "cell": {"a": 3.588, "b": 6.21, "gamma": 90.0}, "columns": ["element", "x", "y", "height_Å", "moment_within_its_sphere_μB"], "atoms": [["Hf", 0.0, 0.0, 0.0, 0.03], ["V", 0.5, 0.5, 0.0, 1.38], ["Se", 0.5, 0.8246, -1.592, -0.06], ["Se", 0.0, 0.3478, -1.519, -0.11], ["Se", 0.0, 0.6522, 1.519, -0.11], ["Se", 0.5, 0.1754, 1.592, -0.06]], "relaxed_in": "r²SCAN+rVV10"}, "bulk_crystal": {"cell": {"a": 13.758, "b": 3.594, "c": 6.228, "beta": 116.77}, "sites": [["Hf", "2a", 0, 0, 0], ["V", "2d", 0, 0.5, 0.5], ["Se", "4i", 0.1237, 0, 0.7759], ["Se", "4i", 0.3713, 0, 0.6963]], "relaxed_in": "r²SCAN+rVV10", "starting_structure": "a guess, made by putting other elements into a structure that a learned potential had relaxed, and scaling its cell"}}, "ground_state": {"method": "r²SCAN+rVV10", "program": "dft", "energy_above_hull_meV_per_atom": 54, "magnetic_order": "ferromagnetic", "kind_of_order_is_decided_in_this_method": false}, "notes_on_the_results": {"notes": ["By an estimate from runs of rigid layers, the crystal would gain 0.6 meV/Å² by sliding its layers to another stacking.", "The remaining notes are on the crystal's structure and ground state.", "The magnetic order is undecided, since the lowest states are too close to rank with confidence."]}, "run_times": {"this_property": ["r²SCAN+rVV10 single point, 12 runs (6 atoms, spin-polarised): from 15 s (144 k-points, cell with vacuum) to 81 s (1,584 k-points) on 16 vCPUs (AMD EPYC), summing to 12 min.", "r²SCAN+rVV10 relaxation in a fixed cell, 4 runs (6 atoms, 144 k-points, spin-polarised, cell with vacuum, 4 steps): 20 to 24 s each on 16 vCPUs (AMD EPYC), summing to 86 s.", "r²SCAN+rVV10 single point with band energies (6 atoms, 144 k-points, bands at 168 k-points, spin-polarised, cell with vacuum): 23 s on 16 vCPUs (AMD EPYC).", "Together these used 3.6 vCPU-hours."]}}